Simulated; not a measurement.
{"formula": "Li4Ta3NbO12", "space_group": "R3", "property": "point defect", "of": {"defect": "Mg on Li's site", "site": ["Li", "3a", 0, 0, 0.7482]}, "method": {"name": "HSE06 supercell at one k-point, with the atoms held where r²SCAN left them after a search in PBEsol, and corrected for its size", "program": "VASP 6.6.1, with our DFT code for the band gap and the permittivities, and pydefect 0.10.1 for the correction", "known_error": "Twenty donors' levels were 0.13 eV from measured ones on average, but the eight deeper than 0.1 eV were 0.3 off and the worst 1.2."}, "notes": ["Only the nearest neighbours are listed, so longer bonds may be left out.", "In such a compound of Nb and Ta, HSE06's gap may be too wide as well as too narrow, and the levels' depths err with it.", "The remaining notes are on the crystal's structure and ground state.", "In a wide-gap oxide of Ti, V, Nb, Ta, Mo or W, the gap in r²SCAN is typically 0 to 15% below the measured edge of absorption, by our tests."], "caution": "Some of these results are doubtful; see the notes after them.", "values": {"host_band_gap_eV": 5.18, "stable_charges": null, "transition_levels": [{"charges": "+1/0", "above_valence_band_eV": null, "below_conduction_band_eV": null}]}, "structure": {"cell": {"a": 5.136, "c": 27.638}, "sites": [["Li", "3a", 0, 0, 0], ["Li", "3a", 0, 0, 0.2489], ["Li", "3a", 0, 0, 0.4987], ["Li", "3a", 0, 0, 0.7482], ["Ta", "3a", 0, 0, 0.1405], ["Ta", "3a", 0, 0, 0.3905], ["Ta", "3a", 0, 0, 0.8904], ["Nb", "3a", 0, 0, 0.6402], ["O", "9b", 0.0459, 0.7025, 0.3567], ["O", "9b", 0.0469, 0.3439, 0.1067], ["O", "9b", 0.0469, 0.3436, 0.6066], ["O", "9b", 0.0471, 0.703, 0.8567]], "relaxed_in": "r²SCAN", "starting_structure": "an ordered model of a disordered alloy, made by putting other elements into a structure from the Materials Project or the Crystallography Open Database and relaxing it with the learned potential PET-OMat"}, "ground_state": {"method": "r²SCAN", "program": "our DFT code", "energy_above_hull_meV_per_atom": 1, "magnetic_order": "none"}, "notes_on_the_results": {"notes": ["Charges from +1 to −1 were calculated, in a supercell of 80 atoms whose images lie 10.3 Å apart. There, at one mean-value k-point, away from Γ, VASP relaxed ten defect structures with PBEsol, and then, with r²SCAN, the best at each charge that the defect held. A relaxation stops, often at its first step in the second functional, once it is predicted to gain under 4 meV more in the first or 8 meV in the second, and that gain is counted. One that runs out of steps may have up to 50 meV left. The size correction (after Kumagai and Oba) uses a static permittivity of 32 to 41 by axis. Of three sites it is on the one that is lowest at a charge of +1, by 0.01 and 0.06 eV in PBEsol. Its other charges were started only there, and on another site its levels may differ. Of the four sites that Li has, only three were calculated.", "VASP then ran HSE06 on two of the defect's structures and on the perfect cell, with the atoms held. Those are the states that were stable in r²SCAN or might become so, and the hybrid hasn't tested any other charge. The valence-band top is the perfect cell's highest level, moved by r²SCAN's step from its k-point to the true top, and the gap of 5.2 eV is HSE06's by our DFT code. These values leave out spin–orbit coupling, which narrows the ground state's gap by 0.08 eV.", "The study in r²SCAN has these doubts. An electron traps itself beside it by 0.74 eV, and in the perfect crystal by 0.65 eV, so the defect hardly binds it, and the energy and levels at a charge of 0 aren't counted. The hybrid ran only on its structures, so a level beside a charge of 0 isn't settled here either.", "As the Fermi level rises through the gap, the defect's charge seems to go from +1 to 0. (+1/0) isn't settled, and came out 4.55 eV above the valence-band top and 0.63 eV below the conduction-band bottom. No negative state was found to be stable in the gap (but no starting structure put a second electron into the first one's distortion).", "Counting from the valence-band top, the study from r²SCAN's energies, in the same gap, has (+1/0) at 4.45 eV. That study's energy at a charge of 0 isn't plain r²SCAN's, whose self-interaction tends to spread a carrier. The trapped electron's energy is taken from its orbital, as calculated in the same structure without that carrier. Not all of that study's levels are settled.", "At a charge of +1, it has 6 O at 2.04 to 2.15 Å, where Li had 6 O at 2.05 to 2.25 Å. At a charge of 0, with one unpaired electron and 82% of the atoms' spin on one Nb, it has 6 O at 2.02 to 2.15 Å, where Li had 6 O at 2.05 to 2.25 Å.", "With self-interaction taken out, the study in r²SCAN traps an electron 0.74 eV from the conduction-band bottom, at a charge of 0. Methods can differ by half an eV or more on such a carrier, even on one structure."]}, "run_times": {"this_property": ["Our DFT code, r²SCAN single point (20 atoms, 49 k-points): 9 s on 4 vCPUs (AMD EPYC).", "Our DFT code, HSE06 single point with band energies (20 atoms, 32 k-points, bands at 4 k-points): 54 s on 16 vCPUs (AMD EPYC).", "Our DFT code, r²SCAN single point with band energies (20 atoms, 108 k-points, bands at 4 k-points): 15 s on 4 vCPUs (AMD EPYC).", "Our DFT code, r²SCAN DFPT Γ-point phonons, permittivity and Born charges with their ground state (20 atoms, 49 k-points, 49-point k-mesh for the density and further k-points of its own for the field's response): 32 s on 16 vCPUs (AMD EPYC).", "pydefect, finite-size charge corrections, 16 runs: 2 to 3 s each on 4 vCPUs, summing to 36 s.", "Its runs, timed or not, include those on the perfect crystal, and the semilocal search for the defect's structures."]}}